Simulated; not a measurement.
{"formula": "KCeTeBr2", "space_group": "Cmcm", "property": "refractive index and optical absorption", "method": {"name": "r²SCAN+rVV10 by independent particles, moved to HSE06's gap, without excitons, local fields, phonons or spin–orbit coupling", "program": "dft", "known_error": "We have no test on magnets, and in our tests on 54 other crystals with direct gaps over 1.2 eV, it missed the refractive index measured below the gap by 3% on average."}, "notes": ["Spin–orbit coupling, which is left out, splits a partly filled f shell, and may change the gap and this spectrum markedly.", "The onsets share the error of HSE06's gap. We have no test on such magnets, and in our tests on 44 magnetic insulators of 3d metals HSE06 missed the measured gap by 0.7 eV on average.", "Coordinates of k are in the reciprocal axes of the conventional cell.", "The remaining notes are on the crystal's structure and ground state.", "r²SCAN leaves the 4f electron of trivalent Ce at the Fermi level, which can make an insulator a metal. A partly filled 4f shell has several states in r²SCAN, and a calculation can end in one that is up to 0.1 eV per atom above the lowest.", "Beside the open 4f shell of trivalent Ce, Eu or Yb, the gap in r²SCAN+rVV10 usually opens at the 4f levels, and was 4 to 8 times too narrow in our tests on five oxides.", "r²SCAN+rVV10 can choose the wrong magnetic order, or give one to a crystal that really has none."], "caution": "Some of these results are doubtful; see the notes after them.", "values": {"refractive_index_at_long_wavelengths": 2.01, "electronic_permittivity": 4.05, "refractive_index_at_589_nm": 2.12, "refractive_index_at_589_nm_by_polarisation": {"along a": 2.2, "along b": 1.95, "along c": 2.19}, "birefringence_at_long_wavelengths": 0.179, "birefringence_at_589_nm": 0.255, "abbe_number": null, "onset_of_direct_absorption_at_1_per_μm_eV": 2.89, "onset_above_band_gap_eV": 1.11, "onset_of_direct_absorption_at_10_per_μm_eV": 3.63, "direct_absorption_at_589_nm_per_μm": 0.053, "efficiency_of_an_ideal_solar_cell_0.5_μm_thick_by_direct_absorption_percent": 4.7}, "structure": {"cell": {"a": 4.573, "b": 18.072, "c": 8.967}, "sites": [["K", "4c", 0, 0.2913, 0.25], ["Ce", "4a", 0, 0, 0], ["Te", "4c", 0, 0.5006, 0.25], ["Br", "8f", 0, 0.1592, 0.5051]], "relaxed_in": "r²SCAN+rVV10", "starting_structure": "a calculated one from the Alexandria database"}, "ground_state": {"method": "r²SCAN+rVV10", "program": "dft", "energy_above_hull_meV_per_atom": 69, "magnetic_order": "antiferromagnetic"}, "notes_on_the_results": {"notes": ["Every transition is moved up by 1.34 eV, which makes the least direct gap 1.78 eV, as in HSE06. That is also its band gap.", "The transition across r²SCAN+rVV10's least direct gap, at the zone-boundary point k = (0, 1, 0), is forbidden or nearly so: its Kane energy 2|p|²/m is under 0.01 eV. The first transition at that point whose mean Kane energy is 1 eV or more lies 1.13 eV higher.", "Direct absorption that is under 1 per μm, but can still matter in a thick piece, begins at the least direct gap of 1.78 eV.", "Some polarisation reaches 1 per μm at 2.88 eV, and at 3.44 eV all of them do, a spread of 0.56 eV. By axis, it is first reached at 2.97 eV along a, 3.44 eV along b and 2.88 eV along c.", "Up to 9 eV, the mean ε₂, smoothed by 0.1 eV, has peaks of 1.6 at 3.7 eV and 5.2 at 7.1 eV.", "Light of 589 nm lies above the direct gap, so the index there is the real part of a complex one, which we haven't tested and which can change fast with the wavelength. The mean index rises by 0.1070 from 656 to 486 nm, for an Abbe number of 10.4, which doesn't count, since the crystal absorbs at or near those wavelengths.", "Sunlight (AM1.5G) offers 20.2 mA/cm² above the band gap of 1.78 eV, of which a film 500 nm thick on a mirror, with no reflection at its front, absorbs 3.6. With only the radiative loss of a perfect absorber with that gap, a film's efficiency would be 4.7%. That is as uncertain as the absorption near the edge.", "The shift exceeds the gap that it corrects, so the strength of the absorption near the edge is uncertain. Where that absorption is strong, the index is uncertain too, even at long wavelengths. In a magnet one shift for all transitions is crude, and those within an ion's own shell, which colour many such crystals, are missing. If p, d or f levels of Te form a band edge, spin–orbit coupling mixes them, which can brighten a weak or forbidden transition, though not one that parity forbids, and can shrink the spread between polarisations. r²SCAN+rVV10 misplaces the f levels of Ce, so the transitions from or to them are unreliable."]}, "run_times": {"this_property": ["HSE06 single point with band energies (10 atoms, 36 k-points, bands at 3 k-points, spin-polarised): 12 min on 16 vCPUs (Intel Xeon).", "r²SCAN+rVV10 single point with independent-particle optics, 2 runs (10 atoms, 144 k-points, spin-polarised): 68 s (1 k-point for the optics, 39 empty bands) and 10 min (87 empty bands, k·p interpolation between the k-points) on 16 vCPUs (Intel Xeon).", "Together these used 6.1 vCPU-hours."]}}